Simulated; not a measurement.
{"formula": "CdSiAs2", "space_group": "I-42d", "property": "relaxed structure and ground state", "method": {"name": "B3LYP", "program": "dft", "in_general": "The crystal is relaxed with density functional theory in a plane-wave PAW code, using B3LYP, a hybrid functional that was fitted to molecules, with a fifth of exact exchange, with spin. DFT starts from a learned potential's guess (PET-MAD or PET-OMat) where that lies near the starting structure, and from the starting structure too where the guess goes far. A few collinear magnetic orders are tried wherever a moment survives, and the relaxation keeps the starting symmetry unless such an order lowers it. All this is at 0 K, for perfectly ordered crystals, without zero-point energy, spin–orbit coupling, a Hubbard U or long-range dispersion forces. Here r²SCAN relaxes each crystal first and searches its magnetic orders. B3LYP then relaxes it again on a coarser k-mesh, and its energy is corrected to the usual mesh by the change that r²SCAN shows between the two. In HSE06, where we tested it, that leaves an error of about 2 meV per atom in an insulator, and up to 20 in a metal. Where both functionals give a crystal no moments and a gap of over 0.15 eV, and r²SCAN shows that the coarser mesh displaces its structure, that is corrected in the same way."}, "structure": {"cell": {"a": 5.991, "c": 11.175}, "sites": [["Cd", "4a", 0, 0, 0], ["Si", "4b", 0, 0, 0.5], ["As", "8d", 0.291, 0.25, 0.125]], "relaxed_in": "B3LYP", "starting_structure": "a calculated one from the Materials Project", "before_relaxation": {"space_group": "I-42d", "cell": {"a": 5.915, "c": 10.983}, "sites": [["Cd", "4a", 0, 0, 0], ["Si", "4b", 0, 0, 0.5], ["As", "8d", 0.2907, 0.25, 0.125]]}}, "values": {"volume_Å3_per_atom": 25.07, "density_g_per_cm3": 4.81, "formation_energy_eV_per_atom": -0.186, "band_gap_eV": 1.27, "least_direct_gap_eV": 1.27, "magnetic_order": "none"}, "notes_on_the_results": {"notes": ["Relaxed CdSiAs₂: space group I-42d, 8 atoms in the primitive cell, 25.07 Å³ per atom, 4.81 g/cm³", "Neighbours: Cd has 4 As at 2.69 Å [CdAs₄ tetrahedron, angles 106 to 117°]. Si has 4 As at 2.40 Å [SiAs₄ tetrahedron]. As has 2 Si at 2.40 Å (117° apart) and 2 Cd at 2.69 Å.", "Formation energy: −0.186 eV per atom, from hcp Cd (space group P6_3/mmc), Si (space group Fd-3m) and grey As (space group R-3m).", "Magnetism: no moments.", "r²SCAN had relaxed the crystal to 23.94 Å³ per atom.", "Band gap (B3LYP): 1.27 eV, direct, at Γ. On this structure r²SCAN's gap is 0.78 eV, and direct."]}, "run_times": {"this_calculation": ["r²SCAN single point, 4 runs (8 atoms): from 9 s (32 k-points) to 20 s (256 k-points) on 4 vCPUs, summing to 64 s.", "r²SCAN relaxation (8 atoms, 75 k-points, 5 steps): 21 s on 4 vCPUs (Intel Xeon).", "B3LYP relaxation (8 atoms, 32 k-points, 5 steps): 36 s on 16 vCPUs (Intel Xeon).", "r²SCAN single point with band energies, 2 runs (8 atoms, 147 k-points): 10 s (bands at 3 k-points) and 22 s (bands at 70 k-points) on 4 vCPUs (AMD EPYC).", "B3LYP single point (8 atoms, 75 k-points): 38 s on 16 vCPUs (Intel Xeon).", "B3LYP single point with band energies (8 atoms, 75 k-points, bands at 1 k-point): 35 s on 16 vCPUs (Intel Xeon).", "Together these used 37 vCPU-minutes."]}}